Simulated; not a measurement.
{"formula": "NiFe2O4", "space_group": "Imma", "property": "the electronic and static permittivities, Born charges and optical vibrations at Γ", "method": {"name": "the dielectric response, starting from the crystal as relaxed in r²SCAN+D3", "program": "our DFT code", "run_in": "r²SCAN+D3, with HSE06's ε∞", "as_run": ["Our DFT code calculated the vibrations at Γ and the Born charges in r²SCAN+D3, from the forces and the Berry phases with atoms moved, for the relaxed crystal, in its magnetic order. Perturbation theory here doesn't take that functional with spin, so the electronic permittivity is HSE06's, on the same structure. In our tests HSE06's electronic permittivity was 5% below the measured one in MnO, and 7 to 25% below PBEsol+U's in four oxides."], "by_quantity": ["birefringence: HSE06, on the structure from r²SCAN+D3, of the electrons alone, at long wavelengths; in size", "electronic permittivity: HSE06, on the structure from r²SCAN+D3", "refractive index: HSE06, on the structure from r²SCAN+D3, of the electrons alone, at long wavelengths"], "in_general": "Perturbation theory gives the electronic permittivity and, except in most magnets, the Born charges. Where it can't take the ground state's functional, another stands in. Harmonic vibrations give the ions' part. Against measurements, r²SCAN's electronic permittivity was typically 5% off (HSE06's 2%), at worst 31% high or 66% low, and the top frequency 3%. Across 120 crystals, r²SCAN's static permittivity was typically 4% off below 20, and 21% above. Our DFT code gives the electrons' response and force constants. A repeat uses VASP. Our own scripts take slopes where runs give only forces or Berry phases, impose symmetry and sum rules, find the modes, and apply Gonze and Lee's formulas.", "caveats": ["The real crystal is a cubic inverse spinel, with Ni and Fe mixed on the octahedral sites. This is an ordered model of it, in Imma, whose a and b axes lie at 45° to the cube's."]}, "notes": ["Our DFT code calculated the vibrations at Γ and the Born charges in r²SCAN+D3, from the forces and the Berry phases with atoms moved, for the relaxed crystal, in its magnetic order. Perturbation theory here doesn't take that functional with spin, so the electronic permittivity is HSE06's, on the same structure. In our tests HSE06's electronic permittivity was 5% below the measured one in MnO, and 7 to 25% below PBEsol+U's in four oxides."], "caution": "Some of these results are doubtful; see the notes after them.", "structure": {"cell": {"a": 5.872, "b": 5.871, "c": 8.243}, "sites": [["Ni", "4a", 0, 0, 0], ["Fe", "4c", 0.25, 0.25, 0.25], ["Fe", "4e", 0, 0.25, 0.6224], ["O", "8h", 0, 0.0135, 0.248], ["O", "8i", 0.2402, 0.25, 0.0082]], "relaxed_in": "r²SCAN+D3", "starting_structure": "a calculated one from the Materials Project"}, "values": {"electronic_permittivity": "5.39 (in HSE06, on the structure from r²SCAN+D3)", "static_permittivity": 15.3, "refractive_index": "2.321 (in HSE06, on the structure from r²SCAN+D3)", "birefringence": "0.056 (in HSE06, on the structure from r²SCAN+D3)", "lowest_optical_vibration_at_Γ_in_cm⁻¹": "137 (in r²SCAN+D3)", "highest_vibration_at_Γ_without_the_longitudinal_shift_in_cm⁻¹": "680 (in r²SCAN+D3)", "highest_vibration_at_Γ_with_the_longitudinal_shift_in_cm⁻¹": 711}, "notes_on_the_results": {"notes": ["Electronic permittivity ε∞, with the ions held: 5.48 along a, 5.23 along b and 5.45 along c, with a mean of 5.39. Well below the gap and above the vibrations, the mean gives a refractive index of 2.321, and the birefringence is 0.056.", "Born charges in e, as means over directions: Ni +1.63 (principal values +1.22, +1.81 and +1.85), Fe1 +4.20 (principal values +3.64, +4.37 and +4.60), Fe2 +3.22, O1 −2.36 (principal values −3.17, −2.21 and −1.69), O2 −2.17 (principal values −3.14, −1.86 and −1.50).", "Static permittivity, with the ions free and the cell held: 19.4 along a, 12.7 along b and 13.8 along c, with a mean of 15.3. Of the 9.93 that the ions add to the mean, 2.37 comes from the vibration at 315 cm⁻¹ (kinetic energy 68% O, 21% Ni and 11% Fe), 1.45 from that at 370 cm⁻¹ (70% O, 17% Ni and 13% Fe) and 1.16 from that at 369 cm⁻¹ (72% O and 23% Ni). The lowest vibration that adds 0.1 or more is at 141 cm⁻¹ (69% Fe and 24% Ni), and adds 0.69. The polar vibrations' mean frequency, weighted by what each adds and taken over inverse squares, is 258 cm⁻¹.", "Optical vibrations at Γ, without the longitudinal shift, run from 137 to 680 cm⁻¹, and number 39. The lowest one's kinetic energy is 83% Fe and 12% Ni, and the highest one's 100% O. With the field that a long polar wave brings, the highest frequency in any direction is 711 cm⁻¹, and that vibration's kinetic energy is 79% O and 19% Fe.", "For comparison, the crystal was relaxed again and calculated wholly in PBEsol, with a U of 3.5 eV on Fe and 6.2 eV on Ni, without dispersion forces. Its volume there is 2.1% larger. That gives a mean electronic permittivity of 6.88 and a static one of 15.6, with the lowest vibration at 139 cm⁻¹."], "on_the_method": {"caveats": ["D3's coefficients change steeply with this crystal's size, which may have given it a false cell, energy, modulus or magnetic order."]}}, "run_times": {"this_calculation": ["Our DFT code, r²SCAN+D3 finite-difference Γ-point phonons with their ground state (14 atoms, 180 k-points, spin-polarised): 4.9 min on 16 vCPUs (Intel Xeon).", "Our DFT code, r²SCAN+D3 single point with Berry-phase polarisation, 16 runs (14 atoms, 7×7×7 k-mesh, spin-polarised): 50 s to 3.7 min each on 16 vCPUs, summing to 34 min.", "Our DFT code, HSE06 single point (14 atoms, 4×4×4 k-mesh, spin-polarised): 74 s on 16 vCPUs (AMD EPYC).", "Our DFT code, HSE06 DFPT permittivity and Born charges with their ground state (14 atoms, 4×4×4 k-mesh, spin-polarised): 7.8 min on 32 vCPUs (AMD EPYC).", "Our DFT code, PBEsol+U single point, 2 runs (14 atoms, spin-polarised): 12 s (4×4×4 k-mesh) and 37 s (300 k-points) on 4 vCPUs (AMD EPYC).", "Our DFT code, PBEsol+U relaxation (14 atoms, 4×4×4 k-mesh, spin-polarised, 5 steps): 46 s on 4 vCPUs (AMD EPYC).", "Our DFT code, PBEsol+U single point with band energies (14 atoms, 300 k-points, bands at 93 k-points, spin-polarised): 12 s on 16 vCPUs (AMD EPYC).", "Our DFT code, PBEsol+U single point with band energies (14 atoms, 300 k-points, bands at 4 k-points, spin-polarised): 35 s on 4 vCPUs (AMD EPYC).", "Our DFT code, PBEsol+U DFPT Γ-point phonons, permittivity and Born charges with their ground state (14 atoms, 5×5×5 k-mesh, 6×6×6 k-mesh for the field's response in a reduced basis, spin-polarised): 4.5 min on 16 vCPUs (AMD EPYC).", "Together these used 16 vCPU-hours."]}}